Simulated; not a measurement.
{"formula": "Ho2O3", "space_group": "P-3m1", "property": "Bader charges", "method": {"name": "r²SCAN, with Bader's analysis of the density", "program": "our DFT code", "known_error": "In our tests on ten compounds of lanthanides with 4f in the core, our DFT code's charge on the lanthanide was 0.03 to 0.08 e higher than VASP's, and no other element's differed by more."}, "notes": ["Sites are numbered by element in the order of the structure's list, and are given only where an element's atoms differ by 0.05 e or more.", "A Bader charge is not an oxidation state: in a salt it's usually smaller, and in an alloy it also counts how the atoms share the space.", "Our own script averages the atoms' charges, and gives any maximum of the density on a bond between two like atoms of a non-metal or metalloid to those atoms.", "The remaining notes are on the crystal's structure and ground state.", "Ho is calculated as trivalent, with its 4f electrons held in the core, so their moment and levels are left out. Its PAW file is pslibrary's, regenerated with an added f projector that was set by agreement with VASP.", "The gap in r²SCAN is usually too narrow, but the 4f levels that are left out, above all Pr's and Tb's, can really lie inside a wide gap, and make the real one narrower still."], "caution": "The crystal's structure or ground state is in some doubt; see the notes after the results.", "structure": {"cell": {"a": 3.63, "c": 5.781}, "sites": [["Ho", "2d", "1/3", "2/3", 0.2493], ["O", "1a", 0, 0, 0], ["O", "2d", "1/3", "2/3", 0.646]], "relaxed_in": "r²SCAN", "starting_structure": "a calculated one from the Open Quantum Materials Database"}, "values": {"mean_charges_e": {"Ho": 2.15, "O": -1.43}, "charges_of_unlike_sites_e": {"O1": -1.49, "O2": -1.41}, "mean_basin_volumes_Å3": {"Ho": 13.0, "O": 13.3}}, "ground_state": {"method": "r²SCAN", "program": "our DFT code", "energy_above_hull_meV_per_atom": 52, "magnetic_order_without_4f_moments": "none"}, "notes_on_the_results": {"notes": ["The remaining notes are on the crystal's structure and ground state.", "The crystal lies 52 meV per atom above another structure of this formula, a measured one (COD 2101512) in space group Ia-3."]}, "run_times": {"this_property": ["Our DFT code, r²SCAN single point with Bader charges (5 atoms, 700 k-points): 7 s on 4 vCPUs (AMD EPYC)."]}}